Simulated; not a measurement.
{"formula": "CsLa3F10", "space_group": "Fm-3m", "property": "elastic stiffness", "method": {"name": "r²SCAN, from the stresses under strains of about 1% with the atoms relaxed, at 0 K", "program": "dft", "known_error": "In our tests of r²SCAN on semiconductors and insulators without moments, the bulk modulus was typically 6% from the measured one (167 crystals), and the shear modulus 4%, mostly too high (57)."}, "notes": ["The constants are the independent ones, in Voigt's notation.", "The first three moduli are a polycrystal's, as Hill's means of Reuss's and Voigt's bounds, and they give the sound speeds and the Debye temperature. The hydrostatic bulk modulus is a single crystal's, in the limit of zero pressure. The minimum conductivity is Cahill's estimate of what vibrations alone would carry in the same solid fully disordered, at high temperature, and isn't the crystal's.", "An elastically stable crystal can still have unstable vibrations.", "The remaining notes are on the crystal's structure and ground state.", "The gap of a halide in r²SCAN is typically 25 to 35% too narrow, by our tests."], "values": {"bulk_modulus_GPa": 75.5, "shear_modulus_GPa": 32.8, "young_modulus_GPa": 85.9, "poisson_ratio": 0.31, "elastically_stable": true, "elastic_constants_GPa": {"C11": 113, "C12": 56.9, "C44": 36.5}, "density_g_per_cm3": 5.15, "hydrostatic_bulk_modulus_GPa": 75.5, "bulk_modulus_bounds_GPa": [75.5, 75.5], "shear_modulus_bounds_GPa": [32.5, 33.1], "universal_anisotropy_index": 0.08, "bulk_over_shear_modulus": 2.3, "young_moduli_along_x_y_z_GPa": [74.5, 74.5, 74.5], "linear_compressibilities_along_x_y_z_per_TPa": [4.42, 4.42, 4.42], "longitudinal_sound_speed_km_per_s": 4.81, "transverse_sound_speed_km_per_s": 2.52, "mean_sound_speed_km_per_s": 2.82, "debye_temperature_K": 327, "minimum_lattice_thermal_conductivity_W_per_m_K": 0.83}, "structure": {"cell": {"a": 12.403}, "sites": [["Cs", "8c", 0.25, 0.25, 0.25], ["La", "24e", 0.2602, 0, 0], ["F", "32f", 0.3903, 0.3903, 0.3903], ["F", "48h", 0, 0.1652, 0.1652]], "relaxed_in": "r²SCAN", "starting_structure": "a calculated one from the Alexandria database"}, "ground_state": {"method": "r²SCAN", "program": "dft", "energy_above_hull_meV_per_atom": 12, "magnetic_order": "none"}, "run_times": {"this_property": ["r²SCAN relaxation in a fixed cell for the elastic constants, 3 runs (28 atoms, 4×4×4 k-mesh): from 10 s (1 step) to 46 s (4 steps) on 16 vCPUs (Intel Xeon), summing to 92 s."]}}